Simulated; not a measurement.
{"material": "amorphous Si₈₆Sr₉Al₅ oxide", "family": "silicate, aluminate and oxynitride glasses", "design": {"Al": 5, "Mg": 0, "Sr": 9, "La": 0, "Y": 0, "Sc": 0, "Ta": 0, "Ti": 0, "nitrogen": 0}, "nominal_atomic_percent": {"Si": 29.81, "Sr": 3.12, "Al": 1.73, "O": 65.34}, "method": "A learned potential (a NEP fitted to r²SCAN) cooled 16 melts of about 401 atoms from 4060 K at 7 K/ps in LAMMPS. Anions were kept from pairing in the melts, and any percentage of N in the name is of the anions. The densities and neighbours are the potential's, at 300 K, over the 16 that stayed amorphous. The mean coordination counts the anions around a cation, which lie within 2.4 Å of Al, 2.1 Å of Si and 3.3 Å of Sr. The neighbours are counted in the same way. The rest are means over small cells, which the potential quenched faster. r²SCAN in the DFT code relaxed the atoms without spin, in a cell whose volume the potential had set, and HSE06 was run on the result. A gap lies between a cell's highest filled and lowest empty levels at Γ, so tail and defect states count. The formation energy is from the elements' crystals and O₂ and N₂ molecules, with no correction. The quench is many orders of magnitude faster than any real melt's, and the glass has no hydrogen or pores, so a deposited film may be denser or lighter. This composition may crystallise or unmix when it is really melted.", "check_against_measurements": {"summary": "This method's density was compared with 56 measurements on bulk silicate, aluminate and oxynitride glasses, of which 23 were new after the potential's last refit. It was 4% low on average and 11% low at worst, in the only glass with Ta, and a change between two glasses was off by 3.7% (root mean square). Only one glass had Ti, and every one with nitrogen also had Mg, Sr, Sc, Y or La. The number density is the same quantity over the known mean mass, so it has the same errors. No deposited film was compared, and nor was any gap, formation energy or coordination number.", "properties": {"density": {"bar": "met", "least_change_taken_as_resolved": "8%"}, "number density": {"bar": "met", "least_change_taken_as_resolved": "8%"}}}, "density_g_per_cm3": {"mean": 2.427, "standard_error": 0.011}, "atoms_per_nm3": {"mean": 66.373, "standard_error": 0.296}, "mean_coordination": {"mean": 4.228, "standard_error": 0.006}, "formation_energy_ev_per_atom": {"mean": -2.946, "standard_error": 0.006}, "r2scan_gap_ev": {"mean": 4.667, "standard_error": 0.145}, "hse06_gap_ev": {"mean": 5.732, "standard_error": 0.144}, "each_glass_density_g_per_cm3": [2.447, 2.455, 2.495, 2.353, 2.371, 2.442, 2.404, 2.434, 2.375, 2.384, 2.464, 2.444, 2.432, 2.425, 2.413, 2.5], "neighbours": {"Al": {"O": {"number": 4.018, "distance_angstrom": 1.759}}, "Si": {"O": {"number": 4.003, "distance_angstrom": 1.626}}, "Sr": {"O": {"number": 6.495, "distance_angstrom": 2.706}}}, "small_cells": {"asked": 6, "relaxed": 6, "with_hse06": 6, "whose_relaxation_ended_early": 0, "with_crystalline_order": 0}, "run_times": ["a learned potential's quench at 7 K/ps in LAMMPS, 4 melts to a run, 4 runs (401 atoms): 2,764 to 3,599 s each on 4 vCPUs (AMD EPYC).", "a learned potential's quench of 6 small cells in LAMMPS (81 atoms): 262 s on 4 vCPUs (AMD EPYC).", "r²SCAN relaxation, 6 runs (80 to 81 atoms): 31 to 93 s each on 16 vCPUs (Intel Xeon).", "r²SCAN single point, 6 runs (80 to 81 atoms): 8 to 18 s each on 16 vCPUs (Intel Xeon).", "HSE06 single point, 6 runs (80 to 81 atoms): 20 to 38 s each on 16 vCPUs (Intel Xeon)."]}